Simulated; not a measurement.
{"formula": "ZnNi(CN)4", "space_group": "P4_2/mcm", "property": "refractive index and optical absorption", "method": {"name": "r²SCAN by independent particles, moved to HSE06's gap, without excitons, local fields, phonons or spin–orbit coupling", "program": "dft", "known_error": "In our tests on 54 crystals with direct gaps over 1.2 eV, it missed the refractive index measured below the gap by 3% on average, while Abbe numbers were about a quarter too high, and absorption near the edge was often only half the measured."}, "notes": ["The onsets share the error of HSE06's gap. In our tests on eight compounds of Cr, Fe, Co or Ni without moments, HSE06's gap was always wider than the measured one, by 0.5 to 2.3 eV, about as much as it lay above plain r²SCAN's.", "The remaining notes are on the crystal's structure and ground state.", "The gap in r²SCAN is typically 20 to 30% too narrow, by our tests."], "structure": {"cell": {"a": 5.231, "c": 12.982}, "sites": [["Zn", "2b", 0, 0, 0.25], ["Ni", "2c", 0.5, 0.5, 0], ["C", "8o", 0.3242, 0.3242, 0.0989], ["N", "8o", 0.2108, 0.2108, 0.1603]], "relaxed_in": "r²SCAN", "starting_structure": "a calculated one from the Open Quantum Materials Database"}, "values": {"refractive_index_at_long_wavelengths": 1.64, "electronic_permittivity": 2.68, "refractive_index_at_589_nm": 1.66, "refractive_index_at_589_nm_by_polarisation": {"across c": 1.62, "along c": 1.75}, "birefringence_at_long_wavelengths": 0.127, "birefringence_at_589_nm": 0.134, "abbe_number": 35, "onset_of_direct_absorption_at_1_per_μm_eV": 5.37, "onset_above_band_gap_eV": 0.09, "onset_of_direct_absorption_at_10_per_μm_eV": 5.43, "direct_absorption_at_589_nm_per_μm": 0, "efficiency_of_an_ideal_solar_cell_0.5_μm_thick_by_direct_absorption_percent": 0.0}, "ground_state": {"method": "r²SCAN", "program": "dft", "energy_above_hull_meV_per_atom": 239, "magnetic_order": "none"}, "notes_on_the_results": {"notes": ["Every transition is moved up by 1.84 eV, which makes the least direct gap 5.37 eV, as in HSE06. The band gap in HSE06 is 5.27 eV, and without phonons nothing is absorbed between the two.", "The transition across r²SCAN's least direct gap, at Z, is weak: its Kane energy 2|p|²/m is 0.09 eV, as a mean over polarisations (0.14 across c and 0.00 along c). Several states lie at each end, and the Kane energy is summed over those at one end. The first transition at that point whose mean Kane energy is 1 eV or more lies 0.47 eV higher. But absorption is strong just above that gap, so the transition across the least direct gap doesn't describe the edge.", "Some polarisation reaches 1 per μm at 5.37 eV, and at 5.79 eV all of them do, a spread of 0.42 eV. By axis, it is first reached at 5.37 eV across c and 5.79 eV along c. In between, the strongest absorption falls back to 1.3 per μm, at 5.78 eV.", "Up to 12 eV, the mean ε₂, smoothed, has 5 peaks, of which the lowest in energy and the most prominent are 0.67 at 5.5 eV, 4.9 at 6.0 eV, 6.3 at 9.3 eV and 4.3 at 10.4 eV."]}, "run_times": {"this_property": ["HSE06 single point with band energies (20 atoms, 16 k-points, bands at 3 k-points): 33 s on 16 vCPUs (Intel Xeon).", "r²SCAN single point with independent-particle optics, 2 runs (20 atoms, 64 k-points): 17 s (1 k-point for the optics, 49 empty bands) and 5.1 min (81 empty bands) on 4 vCPUs (AMD EPYC).", "Together these used 30 vCPU-minutes."]}}